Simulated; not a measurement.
{"formula": "Ca3Zn2", "space_group": "Immm", "property": "optical response and colour of a metal", "method": {"name": "r²SCAN", "program": "dft", "known_error": "In our tests on 21 metals, its reflectance near 633 nm missed the measured one by 4 percentage points in the median, but by 19 to 28 in copper, TiN and AuAl₂, and in an earlier test by 38 in VN."}, "notes": ["The spectrum is that of independent particles, without local fields or spin–orbit coupling. The free electrons' damping isn't calculated, but taken as 0.1 eV. The transitions between bands are smeared by 0.1 eV, and their lifetimes, which would smooth peaks and dips, are left out.", "A reflectance is a flat surface's at normal incidence, and the colour is that of its mirror reflection in daylight. They and ε are means over polarisations. The film is free-standing and has that mean ε, and the sunlight is AM1.5G. The sphere is far smaller than the wavelength, and a value for a range is a mean over photon energy.", "The lowest plasmon is taken as the first energy at which ε₁ rises through zero with an ε₂ under 2, or under 5 if that zero is sharp. The strongest peak of energy loss can lie far higher. Over 8 eV ε₁ often grazes zero, so the plasmon can be many eV wide, and another zero could have counted. Its energy hasn't been tested against measurement."], "caution": "The crystal's structure or ground state is in some doubt; see the notes after the results.", "values": {"unscreened_plasma_energy_of_free_electrons_eV": 4.25, "least_unscreened_plasma_energy_over_polarisations_eV": 2.3, "polarisation_of_plasmon_and_onset": "along b", "lowest_plasmon_eV": 10.46, "interband_onset_eV": null, "reflectance_percent": {"450 nm": 64, "550 nm": 73, "633 nm": 74, "650 nm": 74}, "permittivity_at_633_nm": {"ε1": -12, "ε2": 9.2}, "interband_ε2": {"0.5 eV": 56, "0.75 eV": 39, "1 eV": 35, "1.25 eV": 24, "1.5 eV": 16, "2 eV": 8.2, "3 eV": 3.3, "5 eV": 2.8}, "plasmonic_quality_−ε1/ε2_at_633_nm": 1.4, "colour_CIELAB": {"L*": 88, "a*": -1, "b*": 7, "C*": 7}, "sunlight_absorbed_by_an_opaque_piece_percent": 28, "daylight_through_a_10_nm_film_percent": 46, "width_of_hyperbolic_range_eV": 0.0, "absorption_of_a_small_sphere_in_water_um2_per_um3": {"400 to 700 nm": 44, "700 to 1350 nm": 5.1}, "mean_interband_ε2_from_800_to_2500_nm": 32}, "structure": {"cell": {"a": 4.937, "b": 6.577, "c": 8.671}, "sites": [["Ca", "2a", 0, 0, 0], ["Ca", "4j", 0.5, 0, 0.2945], ["Zn", "4h", 0, 0.1893, 0.5]], "relaxed_in": "r²SCAN", "starting_structure": "a calculated one from the Alexandria database"}, "ground_state": {"method": "r²SCAN", "program": "dft", "energy_above_hull_meV_per_atom": 26, "magnetic_order": "none"}, "notes_on_the_results": {"notes": ["The free electrons' plasma energy is 4.25 eV (4.6 along a, 5.3 along b and 2.3 along c). The plasmon is given for light polarised along b, where the crystal conducts best. That polarisation's ε₁ first rises through zero at 4.36 eV, but with an ε₂ of 2.4 that is too damped to count as a plasmon. With such a loss a zero counts only if its width is under a fifth of its energy, and this one's width is 4.19 eV. The lowest zero that is sharp, or has little loss, is the plasmon at 10.46 eV.", "Up to 8 eV, the mean ε₂ of the transitions between bands has a local peak of 4.1 at 5.5 eV. For light polarised along b, the ε₂ of the transitions between bands is already over 1 at 0.3 eV, the lowest energy that is looked at, so no onset is given. A clear window, in which it stays under 1 just above the plasmon, is looked for only where the plasmon lies under 5 eV.", "At 633 nm, by axis, ε is −8.0 + 9.5i along a, −15 + 4.7i along b and −15 + 13i along c. Depending on the polarisation, it reflects 64% along a, 86% along b and 73% along c, a contrast of 23 points by the unrounded values.", "Between 0.5 and 5 eV, a small sphere of it in water absorbs with its most prominent peak at 3.04 eV, where its cross-section for each volume is 136 μm² per μm³ and ε is −3.5 + 1.1i for the polarisation that absorbs most. The sphere's plasmon needs ε₁ near −3.5 and a small ε₂.", "From 4.36 eV to 5.48 eV, ε₁ is negative for one polarisation and positive for another, and that is the widest of several such stretches. But to count as hyperbolic it has to be larger in size than ε₂ in both, and no such range is 0.05 eV wide. Within that stretch it comes nearest at 5.11 eV, where ε is 0.16 + 3.8i along a, 0.91 + 3.2i along b and −0.56 + 2.0i along c.", "The remaining notes are on the crystal's structure and ground state.", "Another structure of this formula, one built by analogy with a form of Ca₃Hg₂, in space group P4/mbm, lies 21 meV per atom below the crystal."]}, "run_times": {"this_property": ["r²SCAN single point with independent-particle optics (5 atoms, 576 k-points, 288-point k-mesh for the optics, 83 bands, k·p interpolation between the k-points): 57 s on 4 vCPUs (Intel Xeon)."]}}